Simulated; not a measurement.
{"formula": "Sc3PtIn3Ge2", "space_group": "P-62m", "property": "orbital make-up of the electronic states", "method": {"name": "r²SCAN, with Löwdin's projections of the states", "program": "our DFT code", "known_error": "In our tests on 61 crystals, our DFT code and VASP agreed within 0.05 eV on a centre and 1 point on a share nine times in ten, but another choice of orbitals often changes a share by 10 to 60% of itself, and typically moves a centre by 0.1 eV, or by 0.3 for an early metal's d and 0.7 for a metal's p."}, "notes": ["Our DFT code projects the states on free atoms' orbitals, made orthogonal by Löwdin's method, and our own script averages over energy, so counts and shares are approximate.", "A shell's centre is the mean energy of the middle 80% of its filled states, over all its element's atoms, and its marks are the means around their 10% and 90% points. Its count includes its share of the bonds, so a formally empty shell has one too.", "Energies are from the Fermi level, and states are counted down to −12 eV, or −17 for Sc 3d, In 5s, In 5p, Ge 4s and Ge 4p. A shell may have gaps between its marks, so its centre is a mean and needn't be a level. Weight in a distant band can pull a mark far out, and the centre too.", "Densities of states are of both spins, and are converged to about 5%, except beside narrow peaks and in dips. Those at the Fermi level are averaged over about 0.1 eV, so beside a steep edge they take in its tail.", "The rest of the states lies in shells that aren't named, such as most elements' outer s, or in no orbital, as between the atoms. Most metals' empty p shells aren't projected on, so their neighbours' counts and shares take in part of that weight.", "The d shell of Sc is wide enough to take in part of the neighbours' states, so its weight in the filled states and at the Fermi level can be too high.", "These states are calculated without spin–orbit coupling, which would split In 5p and Pt 5d."], "structure": {"cell": {"a": 7.103, "c": 4.129}, "sites": [["Sc", "3f", 0.4059, 0, 0], ["Pt", "1a", 0, 0, 0], ["In", "3g", 0.7476, 0, 0.5], ["Ge", "2d", "1/3", "2/3", 0.5]], "relaxed_in": "r²SCAN", "starting_structure": "a calculated one from the Alexandria database"}, "values": {"filled_shells": {"Sc 3d": {"electrons_per_atom": 1.9, "centre_eV": -2.22, "lower_mark_eV": -6.3, "upper_mark_eV": -0.2}, "Pt 5d": {"electrons_per_atom": 9.0, "centre_eV": -4.33, "lower_mark_eV": -5.6, "upper_mark_eV": -3.0}, "In 5s": {"electrons_per_atom": 1.0, "centre_eV": -7.07, "lower_mark_eV": -10.5, "upper_mark_eV": -2.6}, "In 5p": {"electrons_per_atom": 2.3, "centre_eV": -4.24, "lower_mark_eV": -9.3, "upper_mark_eV": -1.2}, "Ge 4s": {"electrons_per_atom": 1.3, "centre_eV": -9.43, "lower_mark_eV": -11.0, "upper_mark_eV": -4.8}, "Ge 4p": {"electrons_per_atom": 3.2, "centre_eV": -3.5, "lower_mark_eV": -6.9, "upper_mark_eV": -1.7}}, "states_at_the_fermi_level_per_eV_per_atom": 0.59, "mean_states_per_eV_per_atom_in_ranges_from_the_fermi_level": {"−1.5 to 0 eV": 0.28, "−0.3 to 0 eV": 0.44, "0 to 0.3 eV": 0.72, "0 to 1.5 eV": 0.8}, "shares_at_the_fermi_level_percent": {"Sc 3d": 57, "In 5p": 17, "Pt 5d": 8, "Ge 4p": 7, "In 5s": 4, "Ge 4s": 2, "the rest": 5}, "states_at_the_fermi_level_per_eV_per_atom_of_its_element": {"Sc 3d": 1.0, "Pt 5d": 0.41, "In 5s": 0.076, "In 5p": 0.3, "Ge 4s": 0.064, "Ge 4p": 0.17}}, "ground_state": {"method": "r²SCAN", "program": "our DFT code", "energy_above_hull_meV_per_atom": 64, "magnetic_order": "none"}, "notes_on_the_results": {"notes": ["Within 1.5 eV of the Fermi level the density of states, per eV and atom and averaged over about 0.1 eV, is highest (1.17) at the upper end of that range. Within 1.5 eV of the Fermi level it is lowest (0.18) at −0.80 eV."]}, "run_times": {"this_property": ["Our DFT code, r²SCAN single point with density of states (9 atoms, 324 k-points, 1,936-point k-mesh for the density of states): 21 s on 16 vCPUs (AMD EPYC)."]}}